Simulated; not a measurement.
{"formula": "BaLa2ZnS5", "space_group": "I4/mcm", "property": "point defect", "of": {"defect": "V on Zn's site"}, "method": {"name": "r²SCAN supercell at one k-point, searched from several starting structures in PBEsol, corrected for its size, and set against HSE06's band edges", "program": "VASP 6.6.1, with our DFT code for the band edges and the permittivity, and pydefect 0.10.1 for the correction", "known_error": "Twenty-nine levels of Ti to Cu, nearly all in tetrahedral semiconductors, were 0.2 eV from measured ones on average, but both in gaps of over 3.5 eV were 0.8 too high; formation energies were 0.5 eV off for Schottky and Frenkel pairs, nearly all in halides, and a like calculation of neutral oxygen vacancies was 0.8 eV off."}, "notes": ["Charges from +3 to −3 were calculated, in a supercell of 72 atoms whose images lie 11.3 Å apart. There, at one mean-value k-point, away from Γ, VASP relaxed 33 defect structures with PBEsol, and then, with r²SCAN, the best at each charge that the defect held. A relaxation stops, often at its first step in the second functional, once it is predicted to gain under 4 meV more in the first or 8 meV in the second, and that gain is counted. One that runs out of steps may have up to 50 meV left. The size correction (after Kumagai and Oba) uses a static permittivity of 20 to 22 by axis.", "The remaining notes are on the crystal's structure and ground state.", "The gap in r²SCAN is typically 20 to 30% too narrow, by our tests."], "caution": "Some of these results are doubtful; see the notes after them.", "structure": {"cell": {"a": 8.009, "c": 13.671}, "sites": [["Ba", "4a", 0, 0, 0.25], ["La", "8h", 0.1632, 0.6632, 0], ["Zn", "4b", 0, 0.5, 0.25], ["S", "4c", 0, 0, 0], ["S", "16l", 0.1495, 0.6495, 0.3633]], "relaxed_in": "r²SCAN", "starting_structure": "a measured one from the Crystallography Open Database"}, "values": {"host_band_gap_eV": 2.33, "stable_charges": [3, 2, 1, 0], "further_charges_may_be_stable": true, "transition_levels": [{"charges": "+3/+2", "above_valence_band_eV": 0.35, "below_conduction_band_eV": 1.99}, {"charges": "+2/+1", "above_valence_band_eV": 0.81, "below_conduction_band_eV": 1.53}, {"charges": "+1/0", "above_valence_band_eV": 1.47, "below_conduction_band_eV": 0.86}], "formation_energy_with_fermi_level_at_valence_band_top_eV": {"+3": -1.95, "+2": -1.6, "+1": -0.79, "0": 0.68}, "formation_energy_with_fermi_level_in_mid_gap_eV": 0.37, "growth_for_these_energies": {"favours_the_defect": "most", "chemical_potentials_from_elements_at_0_K_eV": {"V": -1.45, "Zn": -0.86}, "in_equilibrium_with": ["solid BaLa₂S₄ (structure by analogy)", "solid VS from the Materials Project"]}, "unpaired_electrons": {"+3": 0, "+2": 1, "+1": 2, "0": 3}, "capture_of_a_carrier": {"charge_before": 0, "captures": "hole", "zero_phonon_line_eV": 1.47, "relaxation_energy_eV": 0.22, "mean_phonon_energy_meV": null, "huang_rhys_factor": null, "classical_barrier_to_nonradiative_capture_eV": null, "emission_peak_if_radiative_eV": 1.25, "emission_width_at_300_K_eV": 0.25}}, "ground_state": {"method": "r²SCAN", "program": "our DFT code", "energy_above_hull_meV_per_atom": 0, "magnetic_order": "none"}, "notes_on_the_results": {"notes": ["Aligned by the mean electrostatic potential, HSE06's valence-band top lies 0.36 eV below r²SCAN's, and its conduction-band bottom 0.13 eV above r²SCAN's, whose gap is 1.84 eV with the supercell's settings. Unless it is said below, a deep level stays put while those edges move, so its depth changes by that edge's shift.", "At a charge of +3, it has 4 S at 2.15 Å, where Zn had 4 S at 2.29 Å. At a charge of +2, with one unpaired electron and 85% of the atoms' spin on one V, it has 4 S at 2.19 Å, where Zn had 4 S at 2.29 Å. At a charge of +1, with two unpaired electrons and 88% of the atoms' spin on one V, it has 4 S at 2.27 Å, where Zn had 4 S at 2.29 Å. At a charge of 0, with three unpaired electrons and 87% of the atoms' spin on one V, it has 4 S at 2.31 Å, where Zn had 4 S at 2.29 Å.", "At a charge of 0 the defect can capture a hole from the valence-band top, which frees 1.47 eV. The atoms then move, by 1.6 amu^½ Å in mass-weighted distance, and give 0.22 eV to phonons, so the emission peaks at 1.25 eV. Of that relaxation, 0.18 eV is the correction for the cell's size, mostly for the ions' polarisation beyond it. The motion and its forces are only those within the cell. They relax too little within the cell for the phonons' energy to be told from noise, but by a classical estimate the band is 0.25 eV wide at half its height at 300 K. As it came, that energy is 76 meV, for a Huang–Rhys factor of 2.9, which is only for information. The two states' parabolas cross 1.8 eV up, which is the classical barrier to capture without light. Any error in HSE06's gap passes into these energies. This isn't the light of a transition within V's own d or f shells, which wasn't calculated. With so little relaxation the barrier can't be told from noise either. In our tests in GaN, this method's emission peaks were 0.15 to 0.9 eV too low.", "Where V has a partly filled d or f shell, its levels are less sure, since r²SCAN misplaces such a shell. At a charge of −1 a state with four unpaired electrons lay lowest in PBEsol, but had some of its charge in a band. So the one that was kept, with no unpaired electrons, may be an excited state, and that charge more stable than it seems. Much of the conduction-band bottom lies on La, whose 4f levels r²SCAN misplaces, so the defect's levels are less sure than usual.", "With the Fermi level at the valence-band top, the formation energy is 4.15 eV at a charge of −1. By these runs that charge is never stable, and in a larger cell the defect may not keep it.", "With the Fermi level less than 0.80 eV above the valence-band top its energy is below zero, so it would form until it had pushed the Fermi level back.", "The level (+3/+2) lies inside r²SCAN's own valence band, and would leave the gap if it moved with that edge to HSE06's. Only the nearest neighbours are listed, so longer bonds may be left out."]}, "run_times": {"this_property": ["Our DFT code, r²SCAN single point (18 atoms, 3×3×3 k-mesh): 11 s on 4 vCPUs (AMD EPYC).", "Our DFT code, HSE06 single point with band energies (18 atoms, 3×3×3 k-mesh, bands at 1 k-point): 1.8 min on 16 vCPUs (AMD EPYC).", "Our DFT code, r²SCAN single point with band energies (18 atoms, 75 k-points, bands at 4 k-points): 19 s on 4 vCPUs (AMD EPYC).", "Our DFT code, r²SCAN DFPT Γ-point phonons, permittivity and Born charges with their ground state (18 atoms, 32 k-points, further k-points of its own for the field's response): 43 s on 16 vCPUs (AMD EPYC).", "pydefect, finite-size charge corrections, 38 runs: 2 to 4 s each on 4 vCPUs (AMD EPYC), summing to 1.9 min.", "Its runs, timed or not, include those on the perfect crystal, and any on an element, but not those behind its hull of competing phases."]}}